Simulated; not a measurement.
{"formula": "KTaO3", "space_group": "Pm-3m", "property": "relaxed structure and ground state", "method": {"name": "r²SCANh", "program": "dft", "in_general": "The crystal is relaxed with density functional theory in a plane-wave PAW code, using r²SCANh, a hybrid of r²SCAN with a tenth of exact exchange, with spin. DFT starts from a learned potential's guess (PET-MAD or PET-OMat) where that lies near the starting structure, and from the starting structure too where the guess goes far. A few collinear magnetic orders are tried wherever a moment survives, and the relaxation keeps the starting symmetry unless such an order lowers it. All this is at 0 K, for perfectly ordered crystals, without zero-point energy, spin–orbit coupling, a Hubbard U or long-range dispersion forces. Here r²SCAN relaxes each crystal first and searches its magnetic orders. r²SCANh then relaxes it again on a coarser k-mesh, and its energy is corrected to the usual mesh by the change that r²SCAN shows between the two. That leaves an error of about 2 meV per atom in an insulator, and up to 20 in a metal. Where both functionals give a crystal no moments and a gap of over 0.15 eV, and r²SCAN shows that the coarser mesh displaces its structure, that is corrected in the same way."}, "structure": {"cell": {"a": 3.981}, "sites": [["K", "1a", 0, 0, 0], ["Ta", "1b", 0.5, 0.5, 0.5], ["O", "3c", 0, 0.5, 0.5]], "relaxed_in": "r²SCANh", "starting_structure": "a measured one from the Crystallography Open Database", "before_relaxation": {"space_group": "Pm-3m", "cell": {"a": 3.988}, "sites": [["K", "1a", 0, 0, 0], ["Ta", "1b", 0.5, 0.5, 0.5], ["O", "3c", 0, 0.5, 0.5]]}}, "values": {"volume_Å3_per_atom": 12.62, "density_g_per_cm3": 7.06, "formation_energy_eV_per_atom": -2.934, "band_gap_eV": 3.43, "least_direct_gap_eV": 4.07, "magnetic_order": "none"}, "measured": ["Measured at 298 K: a = 3.988 Å (Zhurova et al., Acta Crystallographica B, 2000; COD 2102087). The relaxed volume is 0.5% smaller."], "notes_on_the_results": {"notes": ["Relaxed KTaO₃: space group Pm-3m, 5 atoms in the primitive cell, 12.62 Å³ per atom, 7.06 g/cm³", "Neighbours: K has 12 O at 2.81 Å [KO₁₂ cuboctahedron]. Ta has 6 O at 1.99 Å [TaO₆ octahedron]. O has 2 Ta at 1.99 Å (180° apart) and 4 K at 2.81 Å. The shortest K–Ta distance is 3.45 Å, K–K 3.98 Å and Ta–Ta 3.98 Å.", "Formation energy: −2.934 eV per atom, from bcc K (space group Im-3m), bcc Ta (space group Im-3m) and O₂ molecules.", "Magnetism: no moments.", "r²SCAN had relaxed the crystal to 12.71 Å³ per atom.", "Band gap (r²SCANh): 3.43 eV, indirect, from R to Γ. The least direct gap is 4.07 eV, at Γ. On this structure r²SCAN's gap is 2.64 eV, and its least direct gap is 3.28 eV."]}, "run_times": {"this_calculation": ["r²SCAN single point, 4 runs (5 atoms): from 1 s (5×5×5 k-mesh) to 3 s (128 k-points, spin-polarised) on 4 vCPUs (Intel Xeon), summing to 8 s.", "r²SCAN relaxation (5 atoms, 128 k-points, 4 steps): 3 s on 4 vCPUs (Intel Xeon).", "r²SCANh relaxation (5 atoms, 5×5×5 k-mesh, 4 steps): 11 s on 16 vCPUs (AMD EPYC).", "r²SCAN single point with band energies, 2 runs (5 atoms, 128 k-points): 2 s (bands at 44 k-points) and 4 s (bands at 4 k-points) on 4 vCPUs.", "r²SCANh single point (5 atoms, 128 k-points): 5 s on 16 vCPUs (Intel Xeon).", "Together these used 5.4 vCPU-minutes."]}}